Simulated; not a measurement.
{"guest": "F", "face": "C54-TiSi₂(131)", "about": "F in place of Si, from the face inwards. That bears on whether it gathers at the face of a growing film of TiSi2, or is buried in it. The face was cut from the crystal with a = 4.81, b = 8.27, c = 8.54 Å, with Si and Ti outermost.", "method": "Plane-wave PAW DFT in VASP 6.6.1, with its usual datasets at 450 eV. rev-vdW-DF2 made the structures, from the proposals of the learned potential PET-MAD. RPBE, BEEF-vdW and r²SCAN+rVV10 are single points on those, with all lengths scaled to each one's own lattice. The face is an ideal one, in a small cell with no other defect, and energies are electronic unless they say otherwise. The slab is Ti20Si40, 9.8 Å thick with its lowest 18 atoms held, in a cell of 0.74 nm² by 23.3 Å. Its k-mesh is 3×2 shifted for structures and 4×4 shifted for energies, which are extrapolated from a Gaussian smearing of 0.2 eV, and have a dipole correction. The slab's runs have no spin, and each state was tested for a magnet from one start in rev-vdW-DF2. Against rev-vdW-DF2's, lengths are +0.7% in RPBE, -0.1% in BEEF-vdW, -0.4% in r²SCAN+rVV10. The guest is counted from HF less ½ H2, in the gas, and the atom that it replaces from solid Si, which needn't be in equilibrium with this compound.", "search": "One Si atom was replaced in each of 4 of its planes. At each site, PET-MAD relaxed 32 starts up to 1.5 Å off the site, and DFT the lowest one or two that stayed within 2.4 Å of it and left the other atoms on theirs. Any structure in which whole planes of the film had slid was set aside, even if lower, since these values are for the unfaulted film. The guest may be lower between the atoms, on top of the face, or where a neighbour has filled the site, none of which is sought here, and nor is any barrier.", "known_errors": ["Our check against measurements, mostly quoted ones, had only lone atoms in pure metals, with no halogen and only two on a lattice site. It added the interstitials' zero-point energies. For the deepest H's energy against the enthalpy of solution in the bulk, in 14 cases (H), rev-vdW-DF2 was off by a mean 0.11 eV (24% of their mean size), and by 21% in the changes between them, which met our mark. The first figure is 42% in RPBE, 52% in BEEF-vdW and 23% in r²SCAN+rVV10. For the face's state against the deepest, beside the enthalpy of segregation, in 15 cases (C, S, Si and H), rev-vdW-DF2 was off by a mean 0.29 eV (23% of their mean size), and by 56% in the changes between them, which missed our mark. The first figure is 25% in RPBE, 25% in BEEF-vdW and 30% in r²SCAN+rVV10. Those on a lattice site were off by 0.70 eV (50%) and 0.75 eV (79%), against measurements that we had marked beforehand as weak.", "In random samples, the differences between a case's states and tops moved by a mean 0.01 eV (1% of their mean size) and at most 0.10 eV, in 174 cases, with two more k-points each way in rev-vdW-DF2. Lone atoms' formation energies then moved by a mean 0.01 eV (1% of their mean size) and at most 0.14 eV, in 171 cases. The Bader charges' grid wasn't tested.", "Our DFT code, a second code with its own datasets, differed on the energies between states and tops by a mean 0.02 eV (1% of their mean size) and at most 0.14 eV, in 122 cases, and in r²SCAN+rVV10 by a mean 0.02 eV (1% of their mean size) and at most 0.15 eV, in 122 cases. It didn't repeat the formation energies.", "On lattice sites, a larger slab moved those differences in rev-vdW-DF2 by a mean 0.11 eV (13% of their mean size) and at most 0.53 eV, in 18 cases, and the formation energies by a mean 0.09 eV (5% of their mean size) and at most 0.59 eV, in 20 cases.", "Between the atoms, a larger slab moved those differences in rev-vdW-DF2 by a mean 0.08 eV (4% of their mean size) and at most 0.37 eV, in 9 cases, and the formation energies by a mean 0.05 eV (4% of their mean size) and at most 0.20 eV, in 9 cases.", "With three times the starts, on the same potential, 1 of 119 states and 1 of 15 tops were new or over 0.05 eV lower."], "sites": [{"site_under_the_outermost_atoms_Å": 0.0, "the_guest_lies": "beside or over the vacancy, rather than in it", "formation_energy_eV": {"rev-vdW-DF2": -1.54, "RPBE": -1.35, "BEEF-vdW": -1.61, "r²SCAN+rVV10": -1.75, "range": "0.40 eV, 26% of their mean size", "signs": "agree"}, "energy_over_that_at_4.6_Å_eV": {"rev-vdW-DF2": -3.44, "RPBE": -3.59, "BEEF-vdW": -3.67, "r²SCAN+rVV10": -3.59, "range": "0.23 eV, 6% of their mean size", "signs": "agree"}, "in_rev-vdW-DF2": {"move_off_the_site_Å": 1.95, "height_over_the_clean_face's_outermost_atoms_Å": 1.02, "nearest_neighbours_Å": {"Ti": [2.01, 2.02]}, "bader_charge_e": -0.74, "largest_move_of_a_film_atom_Å": 0.17, "it_and_its_neighbours_Å": "F 0.00 0.00 1.02; Ti 1.40 -0.97 -0.05; Ti -0.51 1.28 -0.47"}}, {"site_under_the_outermost_atoms_Å": 0.5, "the_guest_lies": "in the site", "formation_energy_eV": {"rev-vdW-DF2": 0.6, "RPBE": 0.94, "BEEF-vdW": 0.65, "r²SCAN+rVV10": 0.56, "range": "0.38 eV, 55% of their mean size", "signs": "agree"}, "energy_over_that_at_4.6_Å_eV": {"rev-vdW-DF2": -1.29, "RPBE": -1.3, "BEEF-vdW": -1.42, "r²SCAN+rVV10": -1.28, "range": "0.14 eV, 11% of their mean size", "signs": "agree"}, "in_rev-vdW-DF2": {"move_off_the_site_Å": 0.66, "height_over_the_clean_face's_outermost_atoms_Å": -0.4, "nearest_neighbours_Å": {"Ti": [2.08, 2.16]}, "bader_charge_e": -0.79, "largest_move_of_a_film_atom_Å": 0.35, "it_and_its_neighbours_Å": "F 0.00 0.00 -0.40; Ti 2.04 0.38 -0.64; Ti 0.12 -1.33 -2.09"}}, {"site_under_the_outermost_atoms_Å": 2.8, "the_guest_lies": "in the site", "formation_energy_eV": {"rev-vdW-DF2": 1.78, "RPBE": 2.19, "BEEF-vdW": 1.96, "r²SCAN+rVV10": 1.72, "range": "0.47 eV, 25% of their mean size", "signs": "agree"}, "energy_over_that_at_4.6_Å_eV": {"rev-vdW-DF2": -0.12, "RPBE": -0.05, "BEEF-vdW": -0.1, "r²SCAN+rVV10": -0.12, "range": "0.07 eV, of values near zero", "signs": "agree"}, "in_rev-vdW-DF2": {"move_off_the_site_Å": 0.46, "height_over_the_clean_face's_outermost_atoms_Å": -2.94, "nearest_neighbours_Å": {"Ti": [2.16, 2.31, 2.38], "Si": [2.61]}, "bader_charge_e": -0.81, "largest_move_of_a_film_atom_Å": 0.37, "it_and_its_neighbours_Å": "F 0.00 0.00 -2.94; Ti -0.97 1.85 -2.37; Ti -0.96 -0.75 -0.98; Ti -0.93 0.46 -5.08; Si -2.61 -0.11 -2.97"}}, {"site_under_the_outermost_atoms_Å": 4.6, "the_guest_lies": "in the site", "formation_energy_eV": {"rev-vdW-DF2": 1.89, "RPBE": 2.24, "BEEF-vdW": 2.07, "r²SCAN+rVV10": 1.84, "range": "0.40 eV, 20% of their mean size", "signs": "agree"}, "in_rev-vdW-DF2": {"move_off_the_site_Å": 0.57, "height_over_the_clean_face's_outermost_atoms_Å": -4.61, "nearest_neighbours_Å": {"Ti": [2.05, 2.21]}, "bader_charge_e": -0.79, "largest_move_of_a_film_atom_Å": 0.24, "it_and_its_neighbours_Å": "F 0.00 0.00 -4.61; Ti 0.23 1.98 -5.11; Ti 2.18 -0.33 -4.60"}}], "doubts": ["Some of these results are doubtful; see the notes after them."], "notes_on_the_results": {"doubts": ["The state at 0.5 Å isn't the lowest that was found. A structure with the guest over 2.4 Å from the site lies 1.11 eV lower, in rev-vdW-DF2 on the structures' mesh, and such structures weren't sought for themselves."]}, "run_times": ["rev-vdW-DF2 single points on a crystal at several volumes in VASP, 2 runs (2 to 6 atoms): 395 to 784 s each on 16 vCPUs (AMD EPYC).", "RPBE single points on a crystal at several volumes in VASP, 2 runs (2 to 6 atoms): 23 to 281 s each on 16 vCPUs (AMD EPYC).", "BEEF-vdW single points on a crystal at several volumes in VASP, 2 runs (2 to 6 atoms): 395 to 917 s each on 16 vCPUs (AMD EPYC).", "r²SCAN+rVV10 single points on a crystal at several volumes in VASP, 2 runs (2 to 6 atoms): 367 to 1,004 s each on 16 vCPUs (AMD EPYC).", "a search with the learned potential PET-MAD, 5 runs (60 atoms): 37 to 68 s each on 16 vCPUs (AMD EPYC, Intel Xeon).", "rev-vdW-DF2 relaxation of a slab in VASP, with the learned potential PET-MAD choosing the steps, 10 runs (60 atoms): 636 to 1,646 s each on 16 vCPUs (AMD EPYC, Intel Xeon).", "rev-vdW-DF2 single point on a slab in VASP, with Bader's charges by critic2, 6 runs (60 atoms): 597 to 1,628 s each on 16 vCPUs (AMD EPYC, Intel Xeon).", "RPBE, BEEF-vdW and r²SCAN+rVV10 single points on a slab in VASP, 5 runs (60 atoms): 2,307 to 4,563 s each on 16 vCPUs (AMD EPYC).", "rev-vdW-DF2 test for spin in VASP, 5 runs (60 atoms): 1,102 to 3,808 s each on 16 vCPUs (AMD EPYC, Intel Xeon).", "rev-vdW-DF2 relaxation of a molecule, and its single points in four functionals, in VASP, 2 runs (2 atoms): 132 to 278 s each on 16 vCPUs (AMD EPYC, Intel Xeon)."]}